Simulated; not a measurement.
{"formula": "Rb2CuVS4", "space_group": "Fddd", "property": "each d shell's own U and V, and the gap and moments with them", "method": {"name": "linear response for U and V, starting from the crystal as relaxed in r²SCAN+rVV10", "program": "dft", "settings": {"element": "V"}, "run_in": "PBEsol+U+V", "as_run": ["The DFT code calculated U and V by linear response in PBEsol, without spin and with no atom moved, and repeated that until they were self-consistent."], "by_quantity": ["band gap: PBEsol with its own U and V"], "in_general": "U, the repulsion within a d shell, and V, that with the ligands' p shells, come from their occupations' response to shifted levels, self-consistently in PBEsol, on the ground state's structure and magnetic order. A U belongs to its functional and orbitals, here the 2+ ions'. Gaps missed measured ones by 0.7 eV on average. A 3d oxide's valence top can be falsely O p, as in LiCoO₂. The DFT code calculates the states, their responses and each U and V. Our own scripts take means, gaps and orbitals' shares from its outputs, and the middle of any V that it gives only as a range.", "caveats": ["U and V are calculated, but the orbitals on which they act were chosen here partly for giving gaps nearer to some measured ones, perhaps including this crystal's."]}, "notes": ["The DFT code calculated U and V by linear response in PBEsol, without spin and with no atom moved, and repeated that until they were self-consistent.", "The d shell is full on Cu, which gets no U, since a full shell barely responds."], "structure": {"origin_choice": 2, "cell": {"a": 5.405, "b": 13.221, "c": 23.186}, "sites": [["Rb", "16g", 0.125, 0.125, 0.4462], ["Cu", "8a", 0.125, 0.125, 0.125], ["V", "8b", 0.125, 0.125, 0.625], ["S", "32h", 0.1073, 0.2801, 0.9286]], "relaxed_in": "r²SCAN+rVV10", "starting_structure": "a measured one from the Crystallography Open Database"}, "values": {"mean_U_by_linear_response_in_eV": 5.59, "mean_V_to_the_ligands_by_linear_response_in_eV": 0.62, "band_gap_by_PBEsol+U+V_in_eV": 1.77, "largest_moment_of_an_atom_by_PBEsol+U+V_in_μB": 0, "d_share_of_the_valence-band_top_by_PBEsol+U+V_in_%": 33}, "notes_on_the_results": {"notes": ["U: V 5.59 eV. V: V–S 0.62 eV at 2.17 Å.", "Raising the d levels of one V atom drives electrons out of its shell at 0.822 per eV with the potential held, and at 0.150 once the other electrons have responded. U is roughly the difference of those two rates' reciprocals.", "Occupations of the natural d orbitals, out of 1: V, 3.50 electrons, 0.44, 0.42 × 2, 0.25, 0.22 of each spin.", "Band gap: U and V give 1.77 eV, the same U alone gives 1.54 eV, and plain PBEsol gives 1.24 eV.", "Within 0.3 eV of the k-mesh's band edges, the valence band is 64% S p and 31% Cu d, and the conduction band 62% V d, 21% S p and 3% Cu d. Here d is counted on the 2+ ions' orbitals."]}, "run_times": {"this_calculation": ["PBEsol+U+V self-consistent Hubbard parameters by DFPT with ground states and bands (16 atoms, 5 k-points, 5-point q-mesh): 2.1 min on 16 vCPUs (AMD EPYC)."]}}